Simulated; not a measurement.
{"property": "adsorption energy", "adsorbate": "GaEt3", "adsorbate_name": "triethylgallium", "adsorbate_formula": "C6H15Ga", "surface": "a free monolayer of WSe₂", "series": ["Adsorption of GaEt3 on layered materials, changing the material"], "definition": "The energy of the slab with one adsorbate, less those of the relaxed clean slab and the free adsorbate, so that a negative one means binding. It has no zero-point, thermal or spin–orbit term.", "method": "Plane-wave PAW DFT, with a dipole correction and Gaussian smearing of 0.01 eV, extrapolated to none. r²SCAN+rVV10 relaxed the slabs at a cutoff of 570 eV with a shifted 2×2 mesh. rev-vdW-DF2, RPBE-D3, HSE06-D3 and ωB97M-V are self-consistent single points on those structures, at 510 eV (570 for ωB97M-V). D3 is the dftd3 library's, with zero damping for RPBE and Becke–Johnson damping for HSE06. The free adsorbate is in a box, at Γ, relaxed from a conformer that the learned potential OrbMol chose. The DFT code's cutoffs are the middle of a smooth edge, and its single points have its search for lower electronic states. The slab's runs have no spin, and that with the adsorbate was tested for a magnetic state.", "slab": "The sheet has the bulk crystal's lattice, and one atom is held so that it can't drift. Its cell has 32 Se and 16 W, and one adsorbate on one side, which is 0.66 per nm².", "search": "The learned potential PET-MAD with D3 and another learned potential proposed poses from 240 starts and 48 further moves. DFT took a few steps in 10 trials, and went on to relax 4. The search was for the whole molecule, and didn't look for its reactions, whose products may lie much lower. Starts were put in contact, so a barrier may lie between the gas and a structure here.", "known_errors": "Against 9 measured energies of hydrocarbons, N₂ and CO on graphite or graphene, r²SCAN+rVV10 passed our check. It missed them by 0.01 eV on average (3% of their mean), and changes between like cases by 0.02 eV (7%). The other methods' errors in the energies were 6% in rev-vdW-DF2 and 6% in RPBE-D3. None of those adsorbates had Ga, so this case counts as unchecked. In 76 adsorptions of molecules on silicon and, less often, its oxide and nitride, mostly weak ones, the mean differences from our values corrected to CCSD(T) were 8% (0.05 eV) for r²SCAN+rVV10, 10% for rev-vdW-DF2, 12% for ωB97M-V, 15% for RPBE-D3 and 17% for HSE06-D3. In 70 random cases, two searches that were at least as thorough as this one differed by over 0.05 eV in five (by up to 1.2 eV, or about 50%), and in a sixth only one of them found a minimum with the molecule whole. So a lower structure is missed in a few per cent or more. In 25 cases, 1.3 to 2 times the area moved the energy by 0.02 eV on average (1%), and 0.19 at most. In 27 cases on nine crystalline faces, a slab half as thick again moved it by 0.01 eV on average (1%) and 0.08 at most, but on rutile TiO₂(110) the thickness moved it by up to 0.3 eV (12%).", "adsorption_energy_eV": {"r²SCAN+rVV10": -0.72, "rev-vdW-DF2": -0.67, "RPBE-D3": -0.86, "HSE06-D3": -1.1, "ωB97M-V": -0.87}, "agreement": "The 5 functionals agree on the sign. They span 0.43 eV, or 60% of r²SCAN+rVV10's value.", "log10_of_the_desorption_rate_per_s": {"about": "Only an estimate, which takes the binding energy for the barrier. Its prefactor of 1e16 per second is assumed, and could be off by two or three powers of ten. Each 0.1 eV of error in the energy is about another, and r²SCAN+rVV10 mostly binds too strongly, so the true rate is probably higher, and may lie outside the range. A reaction may come first.", "150 °C": {"r²SCAN+rVV10": 7, "range_over_the_functionals": [3, 8]}, "300 °C": {"r²SCAN+rVV10": 10, "range_over_the_functionals": [6, 10]}}, "in_r²SCAN+rVV10": {"geometry": {"about": "A bond here is a distance within 0.4 Å of the sum of two covalent radii, or 0.3 Å with H.", "binding": "No atom of it is within bonding distance of the surface, and it has no ordinary hydrogen bond.", "pair_that_comes_nearest_to_a_bond_ang": {"adsorbate Ga to surface Se": 3.25}, "height_of_its_lowest_Ga_over_the_outermost_Se_ang": 3.25, "largest_move_in_the_slab_but_for_H_ang": {"Se": 0.01}, "shortest_distance_to_its_periodic_images_ang": 6.76}, "parts_of_the_energy_eV": {"straining_the_slab": 0.0, "straining_the_adsorbate": 0.02, "joining_the_two_in_those_shapes": -0.74}, "rVV10's_term_within_the_whole_eV": -0.51, "bader_charges_e": {"net_on_the_adsorbate's_atoms": -0.05}, "dipole_of_the_free_adsorbate_debye": 0.01, "shift_of_the_vacuum_level_on_adsorption_eV": 0.02, "other_relaxed_structures": [{"binding": "No atom of it is within bonding distance of the surface, and it has no ordinary hydrogen bond.", "energy_from_the_same_zero_eV": -0.69}], "structure": {"about": "In Å, from the slab's nearest atom, with z along the outward normal.", "cell_ang": [[13.2, 0.0, 0.0], [-6.6, 11.431, 0.0], [0.0, 0.0, 24.0]], "adsorbate": ["Ga -1.59 2.86 3.26", "C 0.55 0.82 3.45", "C -0.96 0.99 3.38", "H 0.86 -0.23 3.46", "H 1.05 1.28 2.59", "H 0.96 1.29 4.34", "H -1.44 0.55 4.27", "H -1.39 0.42 2.54", "C -0.90 5.73 3.47", "C -0.29 4.33 3.37", "H -1.49 5.84 4.38", "H -0.15 6.52 3.47", "H -1.58 5.94 2.64", "H 0.39 4.27 2.51", "H 0.35 4.13 4.24", "C -4.42 2.01 3.47", "C -3.53 3.25 3.38", "H -4.27 1.34 2.62", "H -4.21 1.43 4.36", "H -5.49 2.27 3.49", "H -3.67 3.88 4.26", "H -3.81 3.88 2.53"], "nearest_atoms_of_the_slab": ["Se 0.00 0.00 0.00", "Se 0.00 5.73 0.00", "Se -4.96 2.87 0.00", "Se -3.31 0.01 0.01", "Se 1.65 2.87 0.01", "Se -3.31 5.73 0.01", "Se -1.65 2.87 0.02", "Se 3.29 0.01 0.01", "Se -1.65 8.58 0.01", "Se -6.60 0.01 0.01"]}}, "orbital_levels_from_the_vacuum_eV": {"about": "A thin slab's edges differ from a thick crystal's, and may be those of either face. An empty level within 1.2 eV of the vacuum is left out.", "r²SCAN+rVV10": {"clean_slab_over_the_whole_zone": {"highest_filled": -5.35, "lowest_empty": -3.65}, "free_adsorbate": {"highest_filled": -5.84}, "clean_slab_on_the_mesh": {"highest_filled": -5.4, "lowest_empty": -3.58}, "with_the_adsorbate_on_the_mesh": {"highest_filled": -5.42, "lowest_empty": -3.6, "shares_of_those_on_the_adsorbate": [0.01, 0.0]}}, "HSE06": {"clean_slab_over_the_whole_zone": {"highest_filled": -5.48, "lowest_empty": -3.44}, "free_adsorbate": {"highest_filled": -6.43}, "clean_slab_on_the_mesh": {"highest_filled": -5.54, "lowest_empty": -3.36}, "with_the_adsorbate_on_the_mesh": {"highest_filled": -5.58, "lowest_empty": -3.4, "shares_of_those_on_the_adsorbate": [0.0, 0.0]}}}, "runs_below": "They are those on the slab with its adsorbate, and any that ran out of memory. The references' had like inputs, and are left out with their warnings. The first steps were stopped after six on purpose, which the DFT code can call a failure.", "run_times": ["relaxations with a learned potential, and not DFT (70 atoms): 22 s on one shared H100.", "search for poses with the learned potential PET-MAD-S 1.6.0 and D3 (70 atoms): 644 s on 16 vCPUs (Intel Xeon).", "r²SCAN+rVV10 first steps from several poses in the DFT code, 3 runs (70 atoms): 342 to 2,476 s each on 8 vCPUs (AMD EPYC, Intel Xeon).", "r²SCAN+rVV10 relaxation, 3 runs (70 atoms): 65 to 331 s each on 8 vCPUs (AMD EPYC).", "r²SCAN+rVV10 single point, 2 runs (70 atoms): 424 to 573 s each on 16 vCPUs (AMD EPYC).", "rev-vdW-DF2 and RPBE single points (70 atoms): 70 s on 8 vCPUs (AMD EPYC).", "run in the DFT code that needed more memory, 2 runs: 436 to 1,096 s each on 8 vCPUs (AMD EPYC).", "HSE06 single point (70 atoms): 842 s on 16 vCPUs (Intel Xeon).", "ωB97M-V single point (70 atoms): 5,588 s on 16 vCPUs (Intel Xeon)."]}